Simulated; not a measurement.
{"formula": "Sr2TmReO6", "space_group": "Fm-3m", "property": "relaxed structure and formation energy", "method": {"name": "r²SCAN", "program": "our DFT code", "known_error": "On compounds of trivalent lanthanides with 4f in the core in our tests, it missed measured volumes by 1.5% and five formation enthalpies by 0.1 eV per atom on average. Its competing phases and elements may have used one too. Put on one zero, their energies agreed within 0.13 meV per atom in nine of ten, but about one magnetic run in fifty ended in another state."}, "notes": ["A learned potential took the relaxation's first steps, and DFT finished it. No distortion of lower symmetry was looked for, except any that an order of spins or orbitals brings, so the crystal may be unstable against one.", "The hull is built from a list of measured and predicted phases of these elements, in the same method. Most of those were relaxed by a learned potential and then loosely by DFT, which in a few left the potential's cell as it was.", "The states at the Fermi level are averaged over about 0.1 eV.", "Our list of phases has no other structure of this formula, so none was compared.", "Tm is calculated as trivalent, with its 4f electrons held in the core, so their moment and levels are left out. Its PAW file is pslibrary's, regenerated with an added f projector that was set by agreement with VASP.", "Holding 4f in the core leaves false steps in formation energy from one lanthanide to the next. In our tests against measurement, and relative to La₂O₃, the sesquioxides in plain r²SCAN are bound too weakly by 0.4 eV for each Pr, 0.25 for Nd and 0.1 for Sm, and too strongly by up to 0.1 for Tb to Er and 0.2 for Tm. Gd's and Lu's, with 4f in the valence, are 0.15 and 0.2 too weak on that scale. The steps are smaller in alloys. The energy above the hull mostly cancels these steps. A frozen 4f shell overstates the lanthanides' contraction.", "Without a U, r²SCAN can turn an insulating oxide or halide with moments into a metal.", "The calculation leaves out spin–orbit coupling, which is strong on Re, and can change or remove the moments, and with them the order and any gap.", "r²SCAN can give a metal moments that are too large, or that the real one lacks, and can choose the wrong order."], "caution": "Some of these results are doubtful; see the notes after them.", "structure": {"cell": {"a": 8.2}, "sites": [["Sr", "8c", 0.25, 0.25, 0.25], ["Tm", "4a", 0, 0, 0], ["Re", "4b", 0.5, 0.5, 0.5], ["O", "24e", 0.2624, 0, 0]], "relaxed_in": "r²SCAN", "before_relaxation": {"source": "a calculated one from the Materials Project", "space_group": "Fm-3m", "cell": {"a": 8.284}, "sites": [["Sr", "8c", 0.25, 0.25, 0.25], ["Tm", "4a", 0, 0, 0], ["Re", "4b", 0.5, 0.5, 0.5], ["O", "24e", 0.262, 0, 0]]}}, "values": {"formation_energy_eV_per_atom": -2.923, "energy_above_hull_meV_per_atom": 35, "band_gap_eV": 0.0, "states_at_fermi_level_per_eV_per_atom": 0.33, "unenhanced_sommerfeld_coefficient_mJ_per_K2_per_mol_of_atoms": 0.77, "density_g_per_cm3": 7.55, "volume_Å3_per_atom": 13.78, "magnetic_order_without_4f_moments": "ferromagnetic", "kind_of_order_is_decided_in_this_method": false, "net_moment_without_4f_moments_μB_per_formula_unit": 2.0, "dimensions_of_bonding": 3, "is_polar": false, "nearest_neighbours_Å": {"Re–O": 1.95, "Tm–O": 2.15, "Sr–O": 2.9}, "neighbours": {"Sr": "12 O at 2.90 Å [SrO₁₂ cuboctahedron]", "Tm": "6 O at 2.15 Å [TmO₆ octahedron]", "Re": "6 O at 1.95 Å [ReO₆ octahedron]", "O": "1 Re at 1.95 Å, 1 Tm at 2.15 Å and 4 Sr at 2.90 Å"}, "shortest_distances_of_other_pairs_Å": {"Sr–Tm": 3.55, "Sr–Re": 3.55}, "lowest_mixture_of_other_formulas": [{"formula": "Sr11Re4O24", "space_group": "I4_1/a", "share_of_atoms": 0.65, "formation_energy_eV_per_atom": -2.702, "structure_is_from": "the Materials Project"}, {"formula": "Tm2O3", "space_group": "Ia-3", "share_of_atoms": 0.25, "formation_energy_eV_per_atom": -4.015, "structure_is_from": "the Materials Project"}, {"formula": "SrReO3", "space_group": "C2/m", "share_of_atoms": 0.083, "formation_energy_eV_per_atom": -2.375, "structure_is_by_analogy": true}, {"formula": "Re", "share_of_atoms": 0.017}], "energy_above_that_mixture_meV_per_atom": 35}, "notes_on_the_results": {"notes": ["Through its 12 O, Sr shares faces with 6 Sr, 4 Tm and 4 Re, and corners with 12 Sr. Through its 6 O, Tm shares faces with 8 Sr, and corners with 6 Re. Through its 6 O, Re shares faces with 8 Sr, and corners with 6 Tm.", "The formation energy is relative to fcc Sr (ferromagnetic in r²SCAN, unlike the real metal; the moments lower that metal by about 8 meV per Sr atom), hcp Tm (taken without spin, though weak 5d moments would lower that metal by about 25 meV per atom in r²SCAN with 4f frozen), hcp Re and O₂ molecules.", "The relaxed crystal is itself among the listed phases, one from the Materials Project, and the Materials Project or the COD lists a sample in its space group.", "The magnetic order is undecided, since the lowest states are too close to rank with confidence.", "The Re ions lie on a symmetry axis and, by a rough count from the net moment, may have their d level partly filled. Uniform strains that split it led to no clearly lower state, but no run started from a Jahn–Teller distortion that alternates from ion to ion. So r²SCAN could have missed a gap that needs such a distortion, or an order of the orbitals or charges.", "A further run with spin–orbit coupling gave no result, since in it the electrons did not reach self-consistency."]}, "run_times": {"relaxation_and_ground_state": ["The learned potential PET-OMat, first guess at the structure, which DFT may not use (10 atoms): 9 s on 4 vCPUs (AMD EPYC).", "Our DFT code, r²SCAN single point, 12 runs: from 8 s (10 atoms, 6×6×6 k-mesh, light settings) to 23 s (20 atoms, 108 k-points, spin-polarised, light settings) on 4 vCPUs (AMD EPYC), summing to 2.5 min.", "Our DFT code, r²SCAN single point, 2 runs (spin-polarised): 18 s (40 atoms, 64 k-points, light settings) and 20 s (20 atoms, 360 k-points) on 16 vCPUs (AMD EPYC).", "Our DFT code, r²SCAN relaxation, 5 runs (spin-polarised): from 9 s (10 atoms, 7×7×7 k-mesh, 5 steps) to 27 s (20 atoms, 150 k-points, 9 steps) on 16 vCPUs (AMD EPYC), summing to 89 s.", "Our DFT code, r²SCAN single point with band energies (10 atoms, 9×9×9 k-mesh, bands at 72 k-points, spin-polarised): 10 s on 16 vCPUs (AMD EPYC).", "Our DFT code, r²SCAN single point with band energies (10 atoms, 9×9×9 k-mesh, bands at 8 k-points, spin-polarised): 14 s on 4 vCPUs (AMD EPYC)."]}}